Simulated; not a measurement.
{"formula": "Er2Mn12P7", "space_group": "P-6", "property": "relaxed structure and formation energy", "method": {"name": "r²SCAN", "program": "our DFT code", "known_error": "On magnetic metals in our tests, it missed measured formation enthalpies by 0.08 eV per atom and volumes by 2% on average. Its competing phases and elements may have used any of our builds. Put on one zero, their energies agreed within 0.13 meV per atom in nine of ten, but about one magnetic run in fifty ended in another state."}, "notes": ["A learned potential took the relaxation's first steps, and DFT finished it. No distortion of lower symmetry was looked for, except any that an order of spins or orbitals brings, so the crystal may be unstable against one.", "The hull is built from a list of measured and predicted phases of these elements, in the same method. Most of those were relaxed by a learned potential and then loosely by DFT, which in a few left the potential's cell as it was.", "The states at the Fermi level are averaged over about 0.1 eV.", "A label such as Er1 counts that element's sites, in the structure's order.", "Our list of phases has no other structure of this formula, so none was compared.", "Er is calculated as trivalent, with its 4f electrons held in the core, so their moment and levels are left out. Its PAW file is pslibrary's, regenerated with an added f projector that was set by agreement with VASP.", "Holding 4f in the core leaves false steps in formation energy from one lanthanide to the next. The energy above the hull mostly cancels these steps. A frozen 4f shell overstates the lanthanides' contraction.", "r²SCAN can give a metal moments that are too large, or that the real one lacks, and can choose the wrong order.", "r²SCAN's large moments on Mn made several metals' volumes over 5% too large in our tests."], "caution": "Some of these results are doubtful; see the notes after them.", "structure": {"cell": {"a": 9.612, "c": 3.654}, "sites": [["Er", "1a", 0, 0, 0], ["Er", "1d", "1/3", "2/3", 0.5], ["Mn", "3j", 0.0989, 0.3821, 0], ["Mn", "3j", 0.3913, 0.2181, 0], ["Mn", "3k", 0.0516, 0.765, 0.5], ["Mn", "3k", 0.5349, 0.104, 0.5], ["P", "1e", "2/3", "1/3", 0], ["P", "3j", 0.0844, 0.6208, 0], ["P", "3k", 0.2471, 0.0444, 0.5]], "relaxed_in": "r²SCAN", "before_relaxation": {"source": "a calculated one from the Materials Project", "space_group": "P-6", "cell": {"a": 9.284, "c": 3.583}, "sites": [["Er", "1a", 0, 0, 0], ["Er", "1d", "1/3", "2/3", 0.5], ["Mn", "3j", 0.0934, 0.383, 0], ["Mn", "3j", 0.3903, 0.2138, 0], ["Mn", "3k", 0.0582, 0.7702, 0.5], ["Mn", "3k", 0.5421, 0.1052, 0.5], ["P", "1e", "2/3", "1/3", 0], ["P", "3j", 0.0785, 0.6241, 0], ["P", "3k", 0.2574, 0.0512, 0.5]]}}, "values": {"formation_energy_eV_per_atom": -0.768, "energy_above_hull_meV_per_atom": 0, "band_gap_eV": 0.0, "states_at_fermi_level_per_eV_per_atom": 0.54, "unenhanced_sommerfeld_coefficient_mJ_per_K2_per_mol_of_atoms": 1.28, "density_g_per_cm3": 6.88, "volume_Å3_per_atom": 13.92, "magnetic_order_without_4f_moments": "antiferromagnetic", "kind_of_order_is_decided_in_this_method": true, "net_moment_without_4f_moments_μB_per_formula_unit": 0.0, "dimensions_of_bonding": 3, "is_polar": false, "nearest_neighbours_Å": {"Mn–P": 2.3, "Er–P": 2.85}, "neighbours": {"Er1 and Er2": "6 P at 2.85 to 2.86 Å, 12 Mn at 3.12 to 3.64 Å and 2 Er at 3.65 Å [ErP₆ trigonal prism]", "Mn1 and Mn3": "4 P at 2.37 to 2.42 Å, 5 Mn at 2.65 to 2.88 Å and 3 Er at 3.12 to 3.30 Å [MnP₄ tetrahedron, angles 98 to 114°]", "Mn2": "4 P (1 at 2.30, 2 at 2.39 and 1 at 2.42 Å), 7 Mn at 2.65 to 2.82 Å and 1 Er at 3.26 Å [MnP₄ tetrahedron, angles 98 to 117°]", "Mn4": "5 P (1 at 2.53, 2 at 2.58 and 2 at 2.65 Å) and 7 Mn at 2.78 to 2.88 Å", "P1": "9 Mn (3 at 2.30 and 6 at 2.65 Å)", "P2": "7 Mn at 2.37 to 2.58 Å and 2 Er at 2.86 Å", "P3": "7 Mn (4 at 2.39, 2 at 2.42 and 1 at 2.53 Å) and 2 Er at 2.85 Å"}, "lowest_mixture_of_other_formulas": [{"formula": "Mn2P", "space_group": "Pnma", "share_of_atoms": 0.714, "formation_energy_eV_per_atom": -0.553, "structure_is_by_analogy": true}, {"formula": "ErP", "space_group": "Fm-3m", "share_of_atoms": 0.191, "formation_energy_eV_per_atom": -1.871, "structure_is_from": "the Materials Project"}, {"formula": "Mn", "share_of_atoms": 0.095}], "energy_above_that_mixture_meV_per_atom": -16}, "notes_on_the_results": {"notes": ["Through its 6 P, each Er shares faces with 2 Er, edges with 12 Mn, and corners with 18 Mn. Through their 4 P, Mn1 and Mn3 each share edges with 3 Er and 5 Mn, and corners with 2 Er and 14 Mn (Mn–P–Mn 98 to 141°). Through its 4 P, Mn2 shares edges with 1 Er and 7 Mn, and corners with 4 Er and 12 Mn (Mn–P–Mn 99 to 141°). Through its 5 P, Mn4 shares edges with 1 Er and 11 Mn, and corners with 4 Er and 12 Mn (Mn–P–Mn 111 to 138°).", "The formation energy is relative to hcp Er (taken without spin, though weak 5d moments would lower that metal by about 20 meV per atom in r²SCAN with 4f frozen), antiferromagnetic δ-Mn (lower in r²SCAN than its usual form) and black P (measured enthalpies usually start from red P or else from white P, which lies higher).", "The Mn₂P in the mixture lies 18 meV per atom below a measured form, which is in space group P-62m (COD 1539073).", "The relaxed crystal is itself among the listed phases, one from the Materials Project, and the Materials Project or the COD lists a sample in its space group.", "A non-collinear magnetic order, of which none was calculated, is likely to be lower.", "In its magnetic order, a distortion strains the crystal by up to 0.3% and shifts atoms by up to 0.04 Å, which is averaged out in the structure that is given."]}, "run_times": {"relaxation_and_ground_state": ["The learned potential PET-OMat, first guess at the structure, which DFT may not use (21 atoms): 9 s on 4 vCPUs (AMD EPYC).", "Our DFT code, r²SCAN single point (21 atoms, 63 k-points, spin-polarised): 37 s on 4 vCPUs (AMD EPYC).", "Our DFT code, r²SCAN single point, 104 runs (spin-polarised): from 13 s (21 atoms, 176 k-points, light settings) to 2.5 min (42 atoms, 160 k-points) on 16 vCPUs (AMD EPYC), summing to 62 min.", "Our DFT code, r²SCAN relaxation, 8 runs (spin-polarised): from 26 s (21 atoms, 160 k-points, 2 steps) to 2.7 min (42 atoms, 84 k-points, 7 steps) on 16 vCPUs (AMD EPYC), summing to 10 min.", "Our DFT code, r²SCAN single point with band energies (42 atoms, 160 k-points, bands at 140 k-points, spin-polarised): 5.8 min on 16 vCPUs (AMD EPYC).", "Together these used 21 vCPU-hours."]}}